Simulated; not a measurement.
{"series": "Ga on the Al site of amorphous Al₂O₃ in a stack of amorphous Al₂O₃ on amorphous InGaZnO₄, by its depth at interface 1, amorphous InGaZnO₄ under amorphous Al₂O₃", "what_changes": "its depth, and with it the local bonds and strain, and the potential of any built-in field, which in a glass is an accident of this small cell", "about": "These values are gathered from the members' own records, and the series may have further members that aren't given here. A pair of members is compared in the methods that have both. The methods disagree on it if two put it in opposite orders, each by more than any stated margin, and it's otherwise too close to tell if one is within that margin. Signs are counted likewise. A percentage is null where the mean size is within the margin. Agreement between methods doesn't show that they're right.", "quantities": [{"quantity": "the formation energy of charge 0, in eV, with atoms exchanged with their elements", "methods_and_checks": ["Plane-wave PAW DFT, with waves that fade out about a cutoff of 510 eV and end at 561, the one k-point (¼, ¼, ¼) and 0.01 eV of Gaussian smearing. The meta-GGA r²SCAN and the screened hybrid HSE06 each relaxed all the atoms, at a fixed lattice. Each cell is a periodic stack of 200 to 350 atoms or so, and a charge's images are corrected for in a model of layered dielectrics. Each charge has the lowest form that a search found near that site with the charge kept at the defect. Where a level lies outside the stack's gap, one of its charges is only metastable, and may lie several eV over a form that gives its carrier to the bands. A layer's band edges are calculated apart, in the same functional on a k-mesh, and lined up by the potential at its inner atoms. They are the bulk material's, and lack a thin layer's confinement, though a monolayer's are those of the lone sheet. A crystal's have r²SCAN's shift from spin–orbit coupling, which nothing else has, and a glass's lie in the tails of its bands. Against 10 measured levels of dangling bonds at Si and SiC under SiO₂, HSE06 was 0.58 eV off on average (28% of the gap). That failed our check, as it did no better between like cases than predicting no change. On Si its +1/0 levels were on average 0.31 eV too low (28%), and its 0/−1 levels 0.13 eV too high (12%). On SiC those of a C adatom over a second-layer C, which may not be the measured centre, were 2.01 eV too high (62%). Against 46 measured levels of main-group defects in bulk crystals, placed in the middle of such stacks' channels, HSE06 gave a value for 43, and was 0.13 eV off on average (7% of the gap). That missed our marks, but beat predicting no change between like cases. Against 24 measured levels of transition metals placed likewise, HSE06 was 0.18 eV off on average (13% of the gap). That passed our check. Against 9 measured levels in insulators, which are less surely assigned, HSE06 gave a value for 7, and was 0.54 eV off on average (8% of the insulator's calculated gap), mostly too low. That missed our marks, but beat predicting no change between like cases. Against 36 measured valence offsets at insulators, HSE06 was 0.73 eV off on average (36% of their size), mostly too low. That missed our marks, but beat predicting no change between like cases. HSE06's isotropic hyperfine couplings were a median of 22% from 9 measured ones. That missed our marks, but beat predicting no change between like cases."], "members": [{"member": "0.3 Å into the amorphous InGaZnO₄ from interface 1, amorphous InGaZnO₄ under amorphous Al₂O₃ (at Al149, which was bonded to five O)", "HSE06": 2.99, "HISS": 3.12, "r²SCAN": 3.05}, {"member": "0.5 Å into the amorphous Al₂O₃ from interface 1, amorphous InGaZnO₄ under amorphous Al₂O₃ (at Al169, which was bonded to four O)", "HSE06": 3.08, "HISS": 3.25, "r²SCAN": 3.16}, {"member": "1.8 Å into the amorphous Al₂O₃ from interface 1, amorphous InGaZnO₄ under amorphous Al₂O₃ (at Al182, which was bonded to four O)", "HSE06": 2.8, "HISS": 2.96, "r²SCAN": 2.86}, {"member": "5.1 Å into the amorphous Al₂O₃ from interface 1, amorphous InGaZnO₄ under amorphous Al₂O₃ (at Al189, which was bonded to five O)", "HSE06": 3.16, "HISS": 3.35, "r²SCAN": 3.22}], "agreement": {"margin": 0.05, "all methods": {"on_each_member's_sign": {"agree": 4, "disagree": 0}, "on_each_pair's_order": {"agree": 6, "disagree": 0}}, "HISS against HSE06": {"on_each_member's_sign": {"agree": 4, "disagree": 0}, "on_each_pair's_order": {"agree": 6, "disagree": 0}, "mean_difference": 0.162, "mean_absolute_difference_as_percent_of_the_mean_size": 5.4, "mean_absolute_difference_in_changes_between_members_as_percent_of_their_mean_size": 16.2}, "r²SCAN against HSE06": {"on_each_member's_sign": {"agree": 4, "disagree": 0}, "on_each_pair's_order": {"agree": 6, "disagree": 0}, "mean_difference": 0.065, "mean_absolute_difference_as_percent_of_the_mean_size": 2.2, "mean_absolute_difference_in_changes_between_members_as_percent_of_their_mean_size": 5.1}}}]}